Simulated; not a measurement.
{"formula": "CaCo4Sb12", "space_group": "Im-3", "property": "electric field gradients and quadrupole couplings", "method": {"name": "r²SCAN", "program": "dft", "known_error": "In our tests on 74 crystals, none a known magnet or with a U, 83 quadrupole couplings lay typically 10% from the measured ones, but small ones can be far off, and in four salts with nearly degenerate d orbitals Fe's Mössbauer splittings were mostly 1.6 to 3 times too large."}, "notes": ["The gradients are for atoms at rest. Vzz is the tensor's principal value of largest size. A coupling is the size of eQVzz/h, for the isotope's tabulated quadrupole moment Q (Stone, IAEA, INDC(NDS)-0833, 2021).", "Spin–orbit coupling is left out, which can move the gradients at and beside Sb. In our tests it moved some heavy elements' by next to nothing, and Bi's in Bi₂Se₃ by over half.", "The gradients are those of the magnetic state, whose order, uneven filling of the orbitals or slight distortion can give a site a gradient or an asymmetry that the structure's symmetry forbids. Where it makes a site's atoms differ, the largest is given. An NQR line leaves out the hyperfine field of that order, which would split it.", "The remaining notes are on the crystal's structure and ground state.", "r²SCAN puts the magnetic metals Cr, Fe and Co too low in energy beside many of their compounds, so one that has been made can seem unstable, most of all where that element is among its competing phases."], "caution": "Some of these results are doubtful; see the notes after them.", "values": {"sites": {"Ca": {"Vzz_1e21_V_per_m2": 0.0}, "Co": {"Vzz_1e21_V_per_m2": -0.76, "asymmetry": 0.0, "isotope": "59Co", "quadrupole_coupling_size_MHz": 7.71, "highest_NQR_line_MHz": 1.65}, "Sb": {"Vzz_1e21_V_per_m2": -14.9, "asymmetry": 0.46, "Vzz_axis": "along ⟨100⟩", "isotope": "121Sb", "quadrupole_coupling_size_MHz": 196, "highest_NQR_line_MHz": 56.7}}}, "structure": {"cell": {"a": 9.15}, "sites": [["Ca", "2a", 0, 0, 0], ["Co", "8c", 0.25, 0.25, 0.25], ["Sb", "24g", 0, 0.1602, 0.3354]], "relaxed_in": "r²SCAN", "starting_structure": "a calculated one from the Alexandria database"}, "ground_state": {"method": "r²SCAN", "program": "dft", "energy_above_hull_meV_per_atom": 56, "magnetic_order": "ferromagnetic"}, "notes_on_the_results": {"notes": ["By Löwdin's projections, Sb's p orbital along the axis of Vzz holds 1.20 electrons, and the two across it 1.07 each on average. These counts move charge from anions to cations, so they compare only between sites with like neighbours, and to about 0.03 electron. In our tests an imbalance of under 0.2 electron followed the gradient poorly.", "At Co, a coarser mesh of k-points may change the gradient by up to a quarter, or by 0.04 × 10²¹ V/m² where it is small.", "The remaining notes are on the crystal's structure and ground state.", "DFT often gives a metal weak moments that the real one lacks, so this one's may not be real."]}, "run_times": {"this_property": ["r²SCAN single point with electric field gradients, 2 runs (17 atoms, spin-polarised): 32 s (256 k-points) and 46 s (8×8×8 k-mesh) on 16 vCPUs (AMD EPYC).", "r²SCAN single point (17 atoms, 256 k-points, spin-polarised): 49 s on 16 vCPUs (AMD EPYC).", "Together these used 34 vCPU-minutes."]}}